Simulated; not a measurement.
{"formula": "Rb2Bi(IO3)5", "space_group": "Aem2", "property": "band gap under pressure", "method": {"name": "r²SCAN, from cells of slightly less and more volume with the shape and atoms relaxed, at 0 K", "program": "dft", "known_error": "In our tests of r²SCAN on nine mostly stiff crystals without moments, the gap's dE/d ln V was on average 1.0 eV from the measured one and its dE/dP 7 meV per GPa, though a soft crystal's error per GPa can be many times that."}, "notes": ["The slopes leave out spin–orbit coupling, which can change them.", "The remaining notes are on the crystal's structure and ground state.", "With spin–orbit coupling a gap in r²SCAN is usually too narrow, so it needn't be nearer the real one than the gap without."], "caution": "The crystal's structure or ground state is in some doubt; see the notes after the results.", "values": {"gap_slope_with_pressure_meV_per_GPa": -55.2, "gap_slope_with_log_volume_eV": 1.52, "least_direct_gap_slope_with_log_volume_eV": 1.92, "hydrostatic_bulk_modulus_GPa": 27.6}, "structure": {"cell": {"a": 8.251, "b": 23.518, "c": 8.299}, "sites": [["Rb", "4a", 0, 0, 0], ["Rb", "4c", 0.4777, 0.25, 0.0111], ["Bi", "4b", 0.5, 0, 0.4098], ["I", "4c", 0.0565, 0.25, 0.4608], ["I", "8d", 0.2394, 0.134, 0.7696], ["I", "8d", 0.2708, 0.1065, 0.2589], ["O", "4c", 0.0984, 0.25, 0.677], ["O", "8d", 0.0658, 0.0813, 0.2434], ["O", "8d", 0.1868, 0.1647, 0.9635], ["O", "8d", 0.1947, 0.1929, 0.4072], ["O", "8d", 0.2832, 0.0619, 0.8388], ["O", "8d", 0.3141, 0.0816, 0.464], ["O", "8d", 0.3788, 0.0425, 0.1773], ["O", "8d", 0.4416, 0.1632, 0.7517]], "relaxed_in": "r²SCAN", "starting_structure": "a measured one from the Crystallography Open Database"}, "ground_state": {"method": "r²SCAN", "program": "dft", "energy_above_hull_meV_per_atom": 0, "band_gap_eV": 3.44, "band_gap_with_spin_orbit_eV": 3.11, "magnetic_order": "none"}, "notes_on_the_results": {"notes": ["With 2% less and more volume (steps of 0.02 in ln V), and the shape and atoms relaxed, the pressure changes by +0.59 and −0.51 GPa, which is a bulk modulus of 27.6 GPa. Each 1% of volume changes a by 0.41%, b by 0.12% and c by 0.46%.", "The r²SCAN gap changes by −32 meV when squeezed and by +29 meV when stretched, so dE/d ln V is 1.52 eV and dE/dP is −55.2 meV per GPa.", "The least direct gap changes by −39 meV when squeezed and by +38 meV when stretched, so its dE/d ln V is 1.92 eV and its dE/dP is −69.6 meV per GPa.", "The remaining notes are on the crystal's structure and ground state.", "The ground state's band edges weren't searched for again with spin–orbit coupling, so its gap with that may be too wide.", "Without spin–orbit coupling, a wide gap in r²SCAN of an oxide of Bi is typically within about 10% of the measured edge of absorption."]}, "run_times": {"this_property": ["r²SCAN relaxation in a fixed cell, 6 runs (46 atoms, 75 k-points): from 51 s (3 steps) to 7.9 min (10 steps) on 16 vCPUs, summing to 19 min.", "r²SCAN single point with band energies, 3 runs (46 atoms, 15 k-points, bands at 23 k-points): 30 to 43 s each on 16 vCPUs (Intel Xeon), summing to 1.8 min.", "Together these used 5.6 vCPU-hours."]}}